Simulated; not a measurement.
{"formula": "GeSe2", "space_group": "P2_1/c", "property": "Seebeck coefficient against doping and temperature", "of": {"carriers": "electrons"}, "method": {"name": "Boltzmann equation at a constant relaxation time, on r²SCAN's bands with spin–orbit coupling and without rVV10", "program": "The DFT code and BoltzTraP2 26.3.1", "known_error": "In our only tests with gaps over 1 eV in r²SCAN, on three oxides and TiCoSb, whose gaps reach 2.2 eV, it fell short of all 14 measured coefficients, typically by a third. Our checks add no k-points between the lines that a note describes, so a value can occasionally be off by several times what they show, above all where many bands cross near an edge, as in a supercell."}, "notes": ["Each mass is that of one parabolic band with as many electrons and the same conductivity or Seebeck coefficient.", "While one sign of carrier conducts, the coefficient depends on how the relaxation time changes with energy, and not on its length. The second set of values has scattering in proportion to the density of states, which in doped crystals missed measurements by more, nearly always falling short, and sometimes had the wrong sign.", "The highest power factor is sought among the dopings of 10¹⁷ to 10²¹ per cm³ that give the coefficient the carriers' own sign, and leave the Fermi level within 0.5 eV of the gap.", "Doping only moves the Fermi level in the static crystal's bands, which is crude at 10²¹ per cm³. Phonon drag and polarons are left out, and whether the crystal can be so doped or so heated isn't calculated.", "The remaining notes are on the crystal's structure and ground state.", "A real form can lie above another if it is made at high pressure or temperature. DFT can also misrank two forms, as r²SCAN puts rutile above anatase, and hcp Co above bcc.", "The gap in r²SCAN+rVV10 is typically 20 to 30% too narrow, by our tests."], "caution": "Some of these results are doubtful; see the notes after them.", "structure": {"cell": {"a": 7.035, "b": 16.937, "c": 11.844, "beta": 90.84}, "sites": [["Ge", "4e", 0.1708, 0.1492, 0.2772], ["Ge", "4e", 0.1592, 0.5005, 0.2994], ["Ge", "4e", 0.342, 0.1537, 0.7216], ["Ge", "4e", 0.326, 0.6903, 0.2269], ["Se", "4e", 0.0824, 0.6605, 0.0948], ["Se", "4e", 0.1585, 0.2449, 0.1334], ["Se", "4e", 0.174, 0.0223, 0.1927], ["Se", "4e", 0.2296, 0.116, 0.9019], ["Se", "4e", 0.2774, 0.0358, 0.6195], ["Se", "4e", 0.326, 0.6775, 0.791], ["Se", "4e", 0.3278, 0.6071, 0.3863], ["Se", "4e", 0.4259, 0.1705, 0.4034]], "relaxed_in": "r²SCAN+rVV10", "starting_structure": "a calculated one from the Materials Project"}, "values": {"net_doping_per_cm3": [1e+18, 1e+19, 1e+20, 1e+21], "seebeck_coefficient_microvolt_per_K": {"300 K": [-532, -338, -162, -22], "600 K": [-615, -417, -222, -54], "900 K": [-657, -459, -262, -81]}, "seebeck_coefficient_with_scattering_by_density_of_states_microvolt_per_K": {"300 K": [-440, -246, -96, 18], "600 K": [-558, -361, -176, -9], "900 K": [-611, -413, -219, -34]}, "seebeck_coefficient_by_axis_microvolt_per_K": {"best conducting": {"300 K": [-542, -347, -170, -14], "600 K": [-620, -422, -225, -44], "900 K": [-656, -458, -260, -70]}, "second": {"300 K": [-492, -296, -110, -84], "600 K": [-571, -374, -180, null], "900 K": [null, null, null, null]}, "third": {"300 K": [-493, -301, -141, null], "600 K": [-615, -418, -232, null], "900 K": [-696, -499, -308, null]}}, "conductivity_over_relaxation_time_1e18_per_ohm_m_s": {"300 K": [0.029, 0.29, 2.5, 12], "600 K": [0.02, 0.2, 1.9, 11], "900 K": [0.015, 0.15, 1.5, 9.6]}, "conductivity_over_relaxation_time_by_axis_1e18_per_ohm_m_s": {"best conducting": {"300 K": [0.07, 0.69, 6.3, 31], "600 K": [0.052, 0.52, 4.9, 29], "900 K": [0.04, 0.4, 3.8, 24]}, "second": {"300 K": [0.012, 0.11, 0.84, 1.9], "600 K": [0.0057, 0.056, 0.47, null], "900 K": [null, null, null, 2.4]}, "third": {"300 K": [0.0055, 0.053, 0.38, null], "600 K": [0.0032, 0.032, 0.29, null], "900 K": [0.0027, 0.027, 0.26, null]}}, "undoped_seebeck_coefficient_microvolt_per_K": {"900 K": -464}, "undoped_seebeck_coefficient_with_scattering_by_density_of_states_microvolt_per_K": {"900 K": -746}, "undoped_seebeck_coefficient_by_axis_microvolt_per_K": {"best conducting": {"900 K": -549}, "second": {"900 K": null}, "third": {"900 K": -194}}, "undoped_conductivity_over_relaxation_time_1e18_per_ohm_m_s": {"900 K": 7.6e-05}, "undoped_conductivity_over_relaxation_time_by_axis_1e18_per_ohm_m_s": {"best conducting": {"900 K": 0.00019}, "second": {"900 K": null}, "third": {"900 K": 1.6e-05}}, "undoped_carriers_of_each_sign_per_cm3": {"900 K": 3500000000000000.0}, "fermi_level_above_the_conduction_band_bottom_eV": {"300 K": [-0.09, -0.03, 0.04, 0.22], "600 K": [-0.25, -0.13, -0.01, 0.2], "900 K": [-0.44, -0.26, -0.07, 0.17]}, "conductivity_mass_in_electron_masses": {"300 K": [0.97, 0.99, 1.1, 2.4], "600 K": [1.4, 1.4, 1.5, 2.6], "900 K": [1.8, 1.8, 1.9, 2.9]}, "seebeck_mass_in_electron_masses": {"300 K": [1.4, 1.4, 1.5, 0.74], "600 K": [1.3, 1.3, 1.2, 0.91], "900 K": [1.2, 1.2, 1.2, 0.94]}, "highest_power_factor_over_relaxation_time_1e10_W_per_m_K2_s": {"300 K": 6.5, "600 K": 9.8, "900 K": 12}, "doping_at_that_power_factor_per_cm3": {"300 K": 1e+20, "600 K": 2e+20, "900 K": 2e+20}, "seebeck_coefficient_at_that_power_factor_microvolt_per_K": {"300 K": -162, "600 K": -184, "900 K": -188}, "gap_of_these_bands_eV": 1.83}, "ground_state": {"method": "r²SCAN+rVV10", "program": "dft", "energy_above_hull_meV_per_atom": 9, "magnetic_order": "none"}, "notes_on_the_results": {"notes": ["The bands have a gap of 1.83 eV, against a gap of 1.87 eV without spin–orbit coupling.", "The sums count the calculated bands' states within 1.2 eV of the band edges, with BoltzTraP2's limit on the Fermi function's argument (fd._FD_XMAX) set to 60. For the second set, our script finds the mean squared velocity at each energy in bins of 0.005 meV, on up to eight randomly shifted k-meshes.", "BoltzTraP2 interpolated the bands from 297 k-points that symmetry leaves distinct, and misses further points near the edges by about 1 meV. The crystal's lattice planes lie up to 16.9 Å apart, so each k-point near a band edge was put on a line of 16 across the zone, at right angles to those planes. As a check, the sums were repeated with lines of half as many, and with a Fourier series that is smoother from one line to the next, each time with other random shifts. That changes the given tables of Seebeck coefficients and conductivities by 5% or less, with a coefficient's size taken as at least 86 μV/K and at most 500. Any that it changes by over 5%, or doesn't give, is null, as is an axis's coefficient wherever its conductivity is. So is any mass or power factor that rests on one, or itself changes by over 10%, or whose best doping isn't settled.", "The undoped values hang on the gap, and the coefficient above all on the assumption that electrons and holes have the same relaxation time. At 900 K they hold only for a perfect crystal, since a real one's defects can outnumber so few carriers. At 300 and 600 K so few carriers cross the gap that they aren't given.", "The values without an axis are for grains of all orientations side by side. In so low a symmetry the axes are the conductivity's principal ones, which are found anew at each doping and temperature. It can conduct under 5% as well along the third as it does at best, so the coefficient there is of little use.", "The remaining notes are on the crystal's structure and ground state.", "The crystal lies 9 meV per atom above another structure of this formula, one from the Materials Project in space group I-42d, whose strongest bonds, judged by their lengths, form a three-dimensional network."]}, "run_times": {"this_property": ["r²SCAN single point (48 atoms, 8 k-points): 43 s on 4 vCPUs (AMD EPYC 9R45).", "r²SCAN single point (48 atoms, 36 k-points): 36 s on 16 vCPUs (AMD EPYC).", "r²SCAN single point with band energies, 3 runs (48 atoms, 8 k-points): from 37 s (bands at 10 k-points) to 62 s (bands at 27 k-points) on 16 vCPUs (Intel Xeon), summing to 2.5 min.", "r²SCAN+SOC single point with band energies, 8 runs (48 atoms, 8 k-points): from 3.0 min (bands at 15 k-points) to 33 min (bands at 48 k-points) on 16 vCPUs, summing to 97 min.", "BoltzTraP2, band interpolation and Boltzmann transport, 3 runs (48 atoms, 46 bands): from 17 s (153 irreducible k-points) to 26 s (297 irreducible k-points) on 4 vCPUs (AMD EPYC), summing to 63 s.", "Together these used 27 vCPU-hours."]}}